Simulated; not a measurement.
{"formula": "BiInSn2S5", "space_group": "Cmc2_1", "property": "band gap", "method": {"name": "HSE06, without phonons or spin–orbit coupling, but for the values that name the coupling", "program": "dft", "known_error": "In our tests on 56 compounds of Tl, Pb or Bi, HSE06 without spin–orbit coupling missed the measured gap by 0.5 eV on average, and was usually too wide."}, "notes": ["HSE06's band edges were sought on its k-mesh, at points where the ground state's bands lie at or near their edges, and where its own levels pointed to a narrower gap. So a place that symmetry doesn't fix is usually taken from those bands, and is only rough.", "The change that spin–orbit coupling makes to the gap is from HSE06 made self-consistent with it.", "In our tests on 16 gaps under 4 eV, HSE06 with the coupling was 0.2 eV narrower than measured on average, and it can be 1 eV narrower in an ionic crystal.", "Coordinates of k are in the reciprocal axes of the conventional cell."], "structure": {"cell": {"a": 3.944, "b": 17.639, "c": 12.888}, "sites": [["Bi", "4a", 0, 0.2023, 0], ["In", "4a", 0, 0.4598, 0.4087], ["Sn", "4a", 0, 0.1331, 0.292], ["Sn", "4a", 0, 0.1327, 0.646], ["S", "4a", 0, 0.0361, 0.0248], ["S", "4a", 0, 0.2875, 0.6574], ["S", "4a", 0, 0.3219, 0.3503], ["S", "4a", 0, 0.3567, 0.0042], ["S", "4a", 0, 0.4682, 0.749]], "relaxed_in": "r²SCAN+rVV10", "starting_structure": "a calculated one from the Alexandria database"}, "values": {"band_gap_eV": 1.71, "gap_type": "indirect", "valence_top_at": "near k = (0, 0.72, 0.29)", "conduction_bottom_at": "near k = (0, 0, 0.17)", "least_direct_gap_eV": 1.79, "least_direct_gap_at": "near k = (0, 0.72, 0.29)", "band_gap_with_spin_orbit_eV": 1.29, "least_direct_gap_with_spin_orbit_eV": 1.33}, "ground_state": {"method": "r²SCAN+rVV10", "program": "dft", "energy_above_hull_meV_per_atom": 62, "band_gap_eV": 1.41, "band_gap_with_spin_orbit_eV": 1.0, "magnetic_order": "none"}, "notes_on_the_results": {"notes": ["At their nearest, the two edges' k-points lie 0.26 Å⁻¹ apart."]}, "run_times": {"this_property": ["HSE06 single point with band energies (18 atoms, 60 k-points, bands at 8 k-points): 60 s on 32 vCPUs (AMD EPYC).", "HSE06 single point with band energies (18 atoms, 10 k-points, bands at 4 k-points): 41 s on 16 vCPUs (AMD EPYC).", "HSE06+SOC single point with band energies (18 atoms, 10 k-points, bands at 4 k-points): 2.4 min on 32 vCPUs (AMD EPYC).", "Together these used 2.0 vCPU-hours."]}}